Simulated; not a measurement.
{"formula": "CaPt6Al12", "space_group": "R-3m", "property": "relaxed structure and formation energy", "method": {"name": "r²SCAN", "program": "our DFT code", "known_error": "On alloys and other crystals with few anions or none in our tests, it missed measured formation enthalpies by 0.05 eV per atom and volumes by 1.5% on average. Its competing phases and elements may have used any of our builds. Put on one zero, their energies agreed within 0.13 meV per atom in nine of ten, but about one magnetic run in fifty ended in another state."}, "notes": ["A learned potential took the relaxation's first steps, and DFT finished it. No distortion of lower symmetry was looked for, except any that an order of spins or orbitals brings, so the crystal may be unstable against one.", "The values with spin–orbit coupling rest on a further run, with no atom moved. All the others leave it out. In our tests on six compounds, our DFT code and VASP differed by 0.01 eV per atom on average in the coupling's effect on the formation energy.", "The hull is built from a list of measured and predicted phases of these elements, in the same method. Most of those were relaxed by a learned potential and then loosely by DFT, which in a few left the potential's cell as it was.", "In our tests the cohesive energies of 22 transition metals missed by 0.4 eV per atom on average, and a compound carries its elements' errors in proportion.", "The states at the Fermi level are averaged over about 0.1 eV.", "A label such as Al1 counts that element's sites, in the structure's order.", "The formation energy is relative to fcc Ca, fcc Pt and fcc Al.", "Our list of phases has no other structure of this formula, so none was compared."], "structure": {"cell": {"a": 11.439, "c": 8.543}, "sites": [["Ca", "3a", 0, 0, 0], ["Pt", "18h", 0.1413, 0.8587, 0.5836], ["Al", "18g", 0.3827, 0, 0.5], ["Al", "18h", 0.0861, 0.9139, 0.3156]], "relaxed_in": "r²SCAN", "before_relaxation": {"source": "a guess, made by putting other elements into a known structure and scaling its cell", "space_group": "R-3m", "cell": {"a": 11.324, "c": 8.816}, "sites": [["Ca", "3a", 0, 0, 0], ["Pt", "18h", 0.1437, 0.8563, 0.5762], ["Al", "18g", 0.3877, 0, 0.5], ["Al", "18h", 0.0861, 0.9139, 0.3209]]}}, "values": {"formation_energy_eV_per_atom": -0.874, "energy_above_hull_meV_per_atom": 102, "cohesive_energy_eV_per_atom": 5.05, "band_gap_eV": 0.0, "states_at_fermi_level_per_eV_per_atom": 0.15, "unenhanced_sommerfeld_coefficient_mJ_per_K2_per_mol_of_atoms": 0.36, "density_g_per_cm3": 7.89, "volume_Å3_per_atom": 16.99, "magnetic_order": "none", "formation_energy_with_spin_orbit_eV_per_atom": -0.863, "band_gap_with_spin_orbit_eV": 0.0, "states_at_fermi_level_with_spin_orbit_per_eV_per_atom": 0.16, "dimensions_of_bonding": 3, "is_polar": false, "nearest_neighbours_Å": {"Pt–Al": 2.51, "Ca–Al": 3.19}, "neighbours": {"Ca": "18 Al (6 at 3.19 and 12 at 3.84 Å)", "Pt": "8 Al at 2.51 to 2.89 Å", "Al1": "4 Pt (2 at 2.51 and 2 at 2.57 Å), 5 Al (1 at 2.68, 2 at 2.76 and 2 at 3.01 Å) and 2 Ca at 3.84 Å [2 more Al at 3.41 Å]", "Al2": "4 Pt (1 at 2.54, 2 at 2.59 and 1 at 2.89 Å), 5 Al (2 at 2.76, 2 at 2.96 and 1 at 3.21 Å) and 1 Ca at 3.19 Å"}, "shortest_distances_of_other_pairs_Å": {"Pt–Pt": 3.14, "Ca–Pt": 3.87}, "lowest_mixture_of_other_formulas": [{"formula": "Pt2Al3", "space_group": "P-3m1", "share_of_atoms": 0.395, "formation_energy_eV_per_atom": -1.083, "structure_is_from": "the Materials Project"}, {"formula": "Ca2Pt3Al9", "space_group": "Cmcm", "share_of_atoms": 0.368, "formation_energy_eV_per_atom": -0.869}, {"formula": "PtAl2", "space_group": "Fm-3m", "share_of_atoms": 0.237, "formation_energy_eV_per_atom": -0.966, "structure_is_from": "the Materials Project"}], "energy_above_that_mixture_meV_per_atom": 102}, "notes_on_the_results": {"notes": ["No lower state came from starting with parallel spins."]}, "run_times": {"relaxation_and_ground_state": ["The learned potential PET-MAD, first guess at the structure, which DFT may not use (19 atoms): 12 s on 4 vCPUs (AMD EPYC).", "Our DFT code, r²SCAN single point, 2 runs (19 atoms): 9 s (100 k-points, light settings) and 17 s (28 k-points, spin-polarised) on 4 vCPUs (AMD EPYC).", "Our DFT code, r²SCAN single point, 3 runs (19 atoms): from 6 s (100 k-points, spin-polarised, light settings) to 8 s (7×7×7 k-mesh) on 16 vCPUs (AMD EPYC), summing to 22 s.", "Our DFT code, r²SCAN relaxation (19 atoms, 175 k-points, 6 steps): 13 s on 16 vCPUs (AMD EPYC).", "Our DFT code, r²SCAN single point with band energies (19 atoms, 175 k-points, bands at 103 k-points): 14 s on 16 vCPUs (AMD EPYC).", "Our DFT code, r²SCAN single point with density of states (19 atoms, 4×4×4 k-mesh, 8×8×8 k-mesh for the density of states): 16 s on 16 vCPUs (AMD EPYC).", "Our DFT code, r²SCAN+SOC single point with density of states (19 atoms, 4×4×4 k-mesh, 8×8×8 k-mesh for the density of states): 33 s on 16 vCPUs (AMD EPYC).", "Together these used 29 vCPU-minutes."]}}